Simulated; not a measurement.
{"title": "Diffusion of Pd through WC, by W vacancies", "series": ["Guests in WC, on the W site", "Pd in conducting carbides, on a metal's site"], "method": "Plane-wave PAW DFT in our DFT code, in a neutral periodic cell of the ideal crystal, of fixed size, at 0 K, with no zero-point energy or spin–orbit coupling. The learned potential PET-OMat-S 1.0 proposed starting structures, and gives none of the values. r²SCAN relaxed them with quicker settings: a 2×2×2 k-mesh, a smearing of 0.2 eV, coarser grids, larger cores for a host's late metals, and plane waves that fade out around 390 eV. r²SCAN's energies are single points at those structures, on a 6×6×6 mesh (interpolated from a coarser one) with that cutoff at 390 eV and a search for lower electronic and magnetic states, and are extrapolated from a smearing of 0.1 eV to none. PBEsol, RPBE and optB86b-vdW gave single points on the coarse mesh, with spin only where r²SCAN has moments and with those structures stretched to each one's own lattice, and take r²SCAN's correction for the mesh.", "search": "The potential found 22 forms and tried 115 paths between them. r²SCAN then made 16 relaxations, screened the saddles that could matter by single points, and made 7 climbing-image elastic bands, from bent starts. No saddle's vibrations were calculated. The search allows one vacancy, within 5.2 Å of the guest, and at most one host atom on a wrong site, so it leaves out clusters of vacancies. This is diffusion through the perfect lattice, while in a real film grain boundaries are often much faster.", "definitions": "The migration barrier is the highest saddle of the lowest path found on which the guest can travel without end, over the defect's lowest form. The pair has to travel as a whole, so the vacancy must also get round the guest, or leave it and come back. A binding energy is positive where the two attract. The activation energies are the highest saddle over the lone guest on its site, with and without the cost of making the vacancy, and hold at low temperature while few guests are paired. But where a vacancy costs less than the binding energy, most guests on these sites are paired in equilibrium, so the one with equilibrium vacancies counts from the pair, and equals the migration barrier. Clusters aren't allowed for. A guest that prefers another sort of site has to pay that difference too. A removed host atom goes to a reservoir at either of two limits. Each is where the host meets that pure element (body-centred cubic W; diamond) or, if that comes first, where the other element's vacancies cost nothing. Each method has its own limits, which are named as in r²SCAN. These are outer bounds, which ignore antisites, the host's other compounds and any that the guest would form. A relaxation volume is by how much the defect would swell the crystal at a fixed shape (which the bulk modulus also assumes), and directions are on the conventional cell's three axes.", "known_errors": "Against measurements, the main method's activation energies with equilibrium vacancies, taken at a pure element's chemical potential or midway between the two and not at these records' narrower limits, were 51% off on average (2.25 eV, and at worst 101% too high, for Mo in MoSi₂) for 10 cases in TiC, ZrC, NbC, NiAl, MoSi₂, TiSi₂, CoSi₂ and TiN, and 9 were too high. That misses our mark for the values. The other functionals erred alike. The cell's size and the search's limits explain a part. The rest, which wasn't tested, is probably that real samples are off stoichiometry, and diffuse by clusters of defects or along boundaries. So diffusion in a real film may be many decades faster. The barrier wasn't checked apart from the other terms. In tests, a final mesh 1.6 times as dense moved 9 barriers by 0.01 eV on average (0.4% of their size, and 0.03 eV at most), and 21 vacancies' formation energies by 0.03 eV on average (1.4% of their size, and 0.13 eV at most). Cells of twice the size moved 14 barriers by 0.09 eV on average (3.0% of their size, and 0.39 eV at most), and 12 vacancies' formation energies by 0.07 eV on average (2.3% of their size, and 0.29 eV at most). VASP in our DFT code's place moved 7 barriers by 0.01 eV on average (0.3% of their size, and 0.02 eV at most), and 4 vacancies' formation energies by 0.01 eV on average (0.3% of their size, and 0.02 eV at most). The search can miss a lower path or form. Of 53 routes that a test searched again, twice as hard and with other potentials, 4 ended with a saddle or a resting form over 0.1 eV lower, and 2 with one that much higher, by up to 23% of the barrier. Binding energies are less sure in proportion. The denser mesh moved 7 of them by 0.03 eV on average (9% of their size, and 0.06 eV at most), and the larger cells moved 10 by 0.04 eV (10%, and 0.14 eV at most).", "host": {"name": "WC", "structure": "WC type", "space_group": "P-6m2 (187)", "r²SCAN lattice constants, Å": [2.913, 2.913, 2.836], "r²SCAN bulk modulus, GPa": 404, "supercell": "128 sites, at least 11.34 Å from their images", "formation energy, eV per atom": {"r²SCAN": -0.23, "PBEsol": -0.25, "RPBE": -0.2, "optB86b-vdW": -0.25}, "r²SCAN mean Bader charges, e": {"W": 1.49, "C": -1.49}, "r²SCAN chemical potentials, in eV from the pure elements'": {"W-rich": {"W": 0.0, "C": -0.46}, "C-rich": {"W": -0.46, "C": 0.0}}}, "values": {"migration barrier, eV": {"r²SCAN": 3.89, "PBEsol": 4.0, "RPBE": 3.8, "optB86b-vdW": 3.91}, "vacancy's formation energy, eV": {"against pure W": {"r²SCAN": 6.5, "PBEsol": 6.75, "RPBE": 6.06, "optB86b-vdW": 6.54}, "W-rich": {"r²SCAN": 6.5, "PBEsol": 6.75, "RPBE": 6.06, "optB86b-vdW": 6.54}, "C-rich": {"r²SCAN": 6.04, "PBEsol": 6.26, "RPBE": 5.66, "optB86b-vdW": 6.05}}, "activation energy with equilibrium vacancies, eV": {"W-rich": {"r²SCAN": 9.5, "PBEsol": 9.9, "RPBE": 8.99, "optB86b-vdW": 9.57}, "C-rich": {"r²SCAN": 9.04, "PBEsol": 9.4, "RPBE": 8.58, "optB86b-vdW": 9.08}}, "binding energy of the lowest pair, eV": {"r²SCAN": 0.89, "PBEsol": 0.85, "RPBE": 0.87, "optB86b-vdW": 0.87}, "activation energy at a fixed concentration of vacancies, eV": {"r²SCAN": 3.0, "PBEsol": 3.15, "RPBE": 2.93, "optB86b-vdW": 3.04}, "r²SCAN binding energy of a pair 5.05 Å apart, partly with the quicker settings, eV": 0.15, "the path's highest hop that moves the guest": {"in which": "the guest moves 2.86 Å", "its top over the lowest pair, eV": {"r²SCAN": 3.22, "PBEsol": 3.28, "RPBE": 3.07, "optB86b-vdW": 3.18}}, "directions": "That barrier is for travel within the (0 0 1) plane or any equivalent. A vacancy that goes further than 5.2 Å from the guest wasn't tried, and might open more directions at that barrier.", "migration barrier in all three dimensions (an upper bound), eV": {"r²SCAN": 4.57, "PBEsol": 4.51, "RPBE": 4.27, "optB86b-vdW": 4.43}, "agreement": "r²SCAN, PBEsol, RPBE and optB86b-vdW put the migration barrier from 3.80 to 4.00 eV, a spread of 5% of r²SCAN's value."}, "rates": {"about": "Each is log₁₀ of a rate in s⁻¹, as ν exp(−E/kT) with that functional's energy. ν is 3.4 THz, the frequency in a sine-shaped well of the limiting hop's r²SCAN height, length and mass. That leaves out the entropy and the number of equivalent hops, which can add two or more decades, and an error of 0.1 eV is 0.75 decades at 400 °C.", "one pair's passages over the highest saddle": {"100 °C": {"r²SCAN": -40.0, "PBEsol": -41.5, "RPBE": -38.8, "optB86b-vdW": -40.2}, "400 °C": {"r²SCAN": -16.6, "PBEsol": -17.4, "RPBE": -15.9, "optB86b-vdW": -16.7}, "800 °C": {"r²SCAN": -5.7, "PBEsol": -6.3, "RPBE": -5.3, "optB86b-vdW": -5.8}}}, "the lowest form, in r²SCAN": {"form": "The guest is on a site of W, 0.25 Å from its centre. Empty site: W (2.6 Å from the guest).", "guest's nearest atoms' distances, Å": {"C": [2.18, 2.18, 2.18, 2.47, 2.48, 2.48]}, "guest's Bader charge, e": 0.23, "guest's Bader volume, Å³": 14.1, "guest's moment, μB": 0.0, "relaxation volume, Å³": -1.1, "atoms around the guest (x y z from it, Å)": "C 1.60 -0.93 1.15; C 0.00 1.86 1.14; C -1.61 -0.93 1.14; C 1.53 -0.88 -1.72; C -1.55 -0.88 -1.73; C -0.01 1.78 -1.73; W 1.46 -2.51 -0.25; W 2.90 -0.02 -0.25; W -1.47 -2.50 -0.25; W 1.43 2.53 -0.25; W -2.91 -0.02 -0.25; W -1.44 2.53 -0.25; W -0.01 0.00 -3.05"}, "the highest saddle, in r²SCAN": {"on a hop in which": "an atom of W moves 2.8 Å", "that atom's nearest atoms' distances, Å": {"C": [1.94, 1.94, 2.47, 2.47, 2.47, 2.47], "W": [2.48]}, "guest's nearest atoms' distances, Å": {"C": [2.25, 2.25, 2.25, 2.25, 2.34, 2.34], "W": [2.81, 2.81, 2.84, 2.84, 2.91, 2.91, 2.91]}, "guest's Bader charge, e": 0.22, "guest's Bader volume, Å³": 13.6, "guest's moment, μB": 0.0, "relaxation volume, Å³": 1.2, "atoms around the guest (x y z from it, Å)": "C -1.43 -0.96 -1.45; C -1.43 -0.96 1.45; C 0.12 1.72 -1.45; C 0.12 1.72 1.45; C 1.51 -0.87 1.55; C 1.51 -0.87 -1.55; W -1.33 2.48 0.00; W -2.81 -0.09 0.00; W 0.10 -0.06 -2.83; W 0.10 -0.05 2.84; W 1.59 2.43 0.00; W -1.31 -2.60 0.00; W 2.52 -1.45 0.00"}, "path": {"about": "Energies here are r²SCAN's with the quicker settings, over form A, which is the lowest with the final ones. These hops can be repeated without end, and each round advances the guest by 2.52 Å along [1 -1 0] on average.", "forms": {"A": {"energy, eV": 0.0, "form": "The guest is on a site of W, 0.25 Å from its centre. Empty site: W (2.6 Å from the guest)."}, "B": {"energy, eV": 0.38, "form": "The guest is on a site of W, 0.05 Å from its centre. Empty site: W (2.9 Å from the guest)."}, "C": {"energy, eV": 3.63, "form": "The guest is on a site of W, 0.38 Å from its centre. Empty or shared sites: W (3.2 Å from the guest), W (3.2 Å from the guest). An atom of W (2.5 Å from the guest) lies off the sites, 1.94 Å from an atom of C."}}, "hops": [{"from": "B", "to": "C", "in which": "an atom of W moves 1.49 Å", "top, eV": 3.66}, {"from": "C", "to": "B", "in which": "an atom of W moves 1.49 Å", "top, eV": 3.66}, {"from": "B", "to": "B", "in which": "an atom of W moves 2.8 Å", "top, eV": 3.82}, {"from": "B", "to": "B", "in which": "the guest moves 2.86 Å", "top, eV": 3.16}]}, "run_times": ["r²SCAN relaxation of the perfect supercell, in our DFT code (128 atoms): 47 s on 16 vCPUs (AMD EPYC).", "r²SCAN single points at the full cutoff, on the fine mesh with a search for lower electronic states, and on the coarse mesh, in our DFT code, 9 runs (127 to 128 atoms): 577 to 1,080 s each on 16 vCPUs (AMD EPYC, Intel Xeon).", "single points in PBEsol, RPBE, optB86b-vdW, in our DFT code, 4 runs (127 to 128 atoms): 96 to 2,472 s each on 8 vCPUs (AMD EPYC, Intel Xeon).", "relaxations of a reference crystal or molecule in each functional, in our DFT code, 8 runs (1 to 8 atoms): 4 to 17 s each on 8 vCPUs (AMD EPYC, Intel Xeon).", "a search for forms and paths with the learned potential PET-OMat-S 1.0, which only proposes structures (127 atoms): 1,666 s on 8 vCPUs (AMD EPYC).", "a stretch of the search for the lowest path, which is many r²SCAN relaxations and elastic bands, in our DFT code, 2 runs (127 atoms): 1,682 to 3,582 s each on 16 vCPUs (AMD EPYC, Intel Xeon).", "a search for single sites' forms with the learned potential PET-OMat-S 1.0, which only proposes structures, 2 runs (127 to 128 atoms): 91 to 351 s each on 4 vCPUs (AMD EPYC).", "r²SCAN relaxations of one site, in our DFT code, 2 runs (127 to 128 atoms): 47 to 73 s each on 8 vCPUs (AMD EPYC)."]}